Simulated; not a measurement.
{"formula": "Ti3RuPd4", "space_group": "P4/mmm", "property": "Bader charges", "method": {"name": "r²SCAN, with Bader's analysis of the density", "program": "our DFT code", "known_error": "In our tests on over 100 crystals, our DFT code's and VASP's mean charges of an element differed by 0.01 e in the median, and by about 0.3 e at most, in perchlorates, where our DFT code's match a calculation with all the electrons."}, "notes": ["A Bader charge is not an oxidation state: in a salt it's usually smaller, and in an alloy it also counts how the atoms share the space.", "Our own script averages the atoms' charges, and gives any maximum of the density on a bond between two like atoms of a non-metal or metalloid to those atoms.", "Electrons between the atoms, as in an electride, count as an atom's unless the density has a maximum there."], "structure": {"cell": {"a": 3.181, "c": 11.874}, "sites": [["Ti", "1a", 0, 0, 0], ["Ti", "2h", 0.5, 0.5, 0.3708], ["Ru", "1b", 0, 0, 0.5], ["Pd", "2g", 0, 0, 0.2591], ["Pd", "2h", 0.5, 0.5, 0.117]], "relaxed_in": "r²SCAN", "starting_structure": "a calculated one, made by putting other elements into a structure from the Materials Project or the Crystallography Open Database and relaxing it with the learned potential PET-OMat"}, "values": {"mean_charges_e": {"Ti": 1.52, "Ru": -1.34, "Pd": -0.81}, "mean_basin_volumes_Å3": {"Ti": 9.4, "Ru": 20.5, "Pd": 17.9}}, "ground_state": {"method": "r²SCAN", "program": "our DFT code", "energy_above_hull_meV_per_atom": 26, "magnetic_order": "none"}, "run_times": {"this_property": ["Our DFT code, r²SCAN single point with Bader charges (8 atoms, 726 k-points): 25 s on 4 vCPUs (AMD EPYC)."]}}